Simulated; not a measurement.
{"formula": "Rb2Ti(IO3)6", "space_group": "R-3", "property": "electric field gradients and quadrupole couplings", "method": {"name": "r²SCAN", "program": "dft", "known_error": "In our tests on 74 crystals, 83 quadrupole couplings of various elements lay typically 10% from the measured ones, and within 25% four times in five, though small ones can be far off."}, "notes": ["The gradients are for atoms at rest. Vzz is the tensor's principal value of largest size. A coupling is the size of eQVzz/h, for the isotope's tabulated quadrupole moment Q (Stone, IAEA, INDC(NDS)-0833, 2021). A site's number counts its element's sites in the structure's order.", "Spin–orbit coupling is left out, which can move the gradients at and beside I. In our tests it moved some heavy elements' by next to nothing, and Bi's in Bi₂Se₃ by over half.", "The remaining notes are on the crystal's structure and ground state.", "In a wide-gap oxide of Ti, V, Nb, Ta, Mo or W, the gap in r²SCAN is typically 0 to 15% below the measured edge of absorption, by our tests."], "values": {"sites": {"Rb": {"Vzz_1e21_V_per_m2": 3.12, "asymmetry": 0.0, "isotope": "87Rb", "quadrupole_coupling_size_MHz": 10.1, "highest_NQR_line_MHz": 5.04}, "Ti": {"Vzz_1e21_V_per_m2": -0.185, "asymmetry": 0.0, "isotope": "49Ti", "quadrupole_coupling_size_MHz": 1.11, "highest_NQR_line_MHz": 0.237}, "I": {"Vzz_1e21_V_per_m2": -56.5, "asymmetry": 0.37, "Vzz_axis": "at 54° to its shortest bond (to O)", "isotope": "127I", "quadrupole_coupling_size_MHz": 940, "highest_NQR_line_MHz": 275}, "O1": {"Vzz_1e21_V_per_m2": 14.0, "asymmetry": 0.09, "isotope": "17O", "quadrupole_coupling_size_MHz": 8.66, "highest_NQR_line_MHz": 2.59}, "O2": {"Vzz_1e21_V_per_m2": 12.8, "asymmetry": 0.1, "isotope": "17O", "quadrupole_coupling_size_MHz": 7.95, "highest_NQR_line_MHz": 2.38}, "O3": {"Vzz_1e21_V_per_m2": 15.5, "asymmetry": 0.14, "isotope": "17O", "quadrupole_coupling_size_MHz": 9.57, "highest_NQR_line_MHz": 2.86}}}, "structure": {"cell": {"a": 11.476, "c": 11.471}, "sites": [["Rb", "6c", 0, 0, 0.3316], ["Ti", "3a", 0, 0, 0], ["I", "18f", 0.0194, 0.4035, 0.7761], ["O", "18f", 0.0443, 0.5736, 0.3612], ["O", "18f", 0.0569, 0.1542, 0.1037], ["O", "18f", 0.0634, 0.5408, 0.1235]], "relaxed_in": "r²SCAN", "starting_structure": "a measured one from the Crystallography Open Database"}, "ground_state": {"method": "r²SCAN", "program": "dft", "energy_above_hull_meV_per_atom": 0, "magnetic_order": "none"}, "notes_on_the_results": {"notes": ["By Löwdin's projections, I's p orbital along the axis of Vzz holds 1.15 electrons, and the two across it 0.84 each on average. These counts move charge from anions to cations, so they compare only between sites with like neighbours, and to about 0.03 electron. In our tests such counts followed large changes of a gradient, but not always those of about 10%."]}, "run_times": {"this_property": ["r²SCAN single point with electric field gradients (27 atoms, 100 k-points): 11 s on 16 vCPUs (AMD EPYC).", "r²SCAN single point (27 atoms, 100 k-points): 14 s on 16 vCPUs (AMD EPYC).", "Together these used 6.7 vCPU-minutes."]}}